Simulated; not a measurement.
{"formula": "BiKrF7", "space_group": "P2_1/c", "property": "Bader charges", "method": {"name": "r²SCAN+rVV10, with Bader's analysis of the density", "program": "our DFT code", "known_error": "In our tests on over 100 crystals, our DFT code's and VASP's mean charges of an element differed by 0.01 e in the median, and by about 0.3 e at most, in perchlorates, where our DFT code's match a calculation with all the electrons."}, "notes": ["Sites are numbered by element in the order of the structure's list, and are given only where an element's atoms differ by 0.05 e or more.", "A Bader charge is not an oxidation state: in a salt it's usually smaller, and in an alloy it also counts how the atoms share the space.", "Our own script averages the atoms' charges, and gives any maximum of the density on a bond between two like atoms of a non-metal or metalloid to those atoms.", "The values leave out spin–orbit coupling.", "The remaining notes are on the crystal's structure and ground state.", "In a crystal of molecules, the gap in r²SCAN+rVV10 was typically 35 to 45% narrower than by G₀W₀ in our tests."], "values": {"mean_charges_e": {"Bi": 3.0, "Kr": 1.05, "F": -0.58}, "charges_of_unlike_sites_e": {"F1": -0.62, "F2": -0.63, "F3": -0.62, "F4": -0.62, "F5": -0.57, "F6": -0.35, "F7": -0.63}, "mean_basin_volumes_Å3": {"Bi": 11.9, "Kr": 22.8, "F": 15.9}}, "structure": {"cell": {"a": 5.161, "b": 10.608, "c": 10.76, "beta": 96}, "sites": [["Bi", "4e", 0.097, 0.009, 0.2622], ["Kr", "4e", 0.4837, 0.7312, 0.9784], ["F", "4e", 0.0092, 0.6401, 0.1217], ["F", "4e", 0.0926, 0.5822, 0.3907], ["F", "4e", 0.1899, 0.103, 0.6963], ["F", "4e", 0.2555, 0.6359, 0.6826], ["F", "4e", 0.3038, 0.5611, 0.9335], ["F", "4e", 0.3528, 0.1221, 0.9781], ["F", "4e", 0.4176, 0.1105, 0.2482]], "relaxed_in": "r²SCAN+rVV10", "starting_structure": "a measured one from the Crystallography Open Database"}, "ground_state": {"method": "r²SCAN+rVV10", "program": "our DFT code", "energy_above_hull_meV_per_atom": 0, "magnetic_order": "none"}, "notes_on_the_results": {"notes": ["The remaining notes are on the crystal's structure and ground state.", "Its volume ends 5% smaller than in the measured structure from which it began. The calculation leaves out thermal and zero-point expansion."]}, "run_times": {"this_property": ["Our DFT code, r²SCAN+rVV10 single point with Bader charges (36 atoms, 72 k-points): 28 s on 16 vCPUs (Intel Xeon)."]}}